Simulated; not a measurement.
{"formula": "Ca7Sb3N2", "space_group": "I4/mmm", "property": "Bader charges", "method": {"name": "r²SCAN+rVV10, with Bader's analysis of the density", "program": "our DFT code", "known_error": "In our tests on over 100 crystals, our DFT code's and VASP's mean charges of an element differed by 0.01 e in the median, and by about 0.3 e at most, in perchlorates, where our DFT code's match a calculation with all the electrons."}, "notes": ["Sites are numbered by element in the order of the structure's list, and are given only where an element's atoms differ by 0.05 e or more.", "A Bader charge is not an oxidation state: in a salt it's usually smaller, and in an alloy it also counts how the atoms share the space.", "Our own script averages the atoms' charges, and gives any maximum of the density on a bond between two like atoms of a non-metal or metalloid to those atoms.", "Electrons between the atoms, as in an electride, count as an atom's unless the density has a maximum there.", "The values leave out spin–orbit coupling."], "structure": {"cell": {"a": 4.789, "c": 25.586}, "sites": [["Ca", "2a", 0, 0, 0], ["Ca", "4e", 0, 0, 0.1936], ["Ca", "8g", 0, 0.5, 0.0956], ["Sb", "2b", 0, 0, 0.5], ["Sb", "4e", 0, 0, 0.3185], ["N", "4e", 0, 0, 0.0952]], "relaxed_in": "r²SCAN+rVV10", "starting_structure": "a calculated one from the Alexandria database"}, "values": {"mean_charges_e": {"Ca": 1.39, "Sb": -1.95, "N": -1.95}, "charges_of_unlike_sites_e": {"Ca1": 1.38, "Ca2": 1.43, "Ca3": 1.37, "Sb1": -2.01, "Sb2": -1.91}, "mean_basin_volumes_Å3": {"Ca": 14.3, "Sb": 51.8, "N": 19.1}}, "ground_state": {"method": "r²SCAN+rVV10", "program": "our DFT code", "energy_above_hull_meV_per_atom": 29, "magnetic_order": "none"}, "run_times": {"this_property": ["Our DFT code, r²SCAN+rVV10 single point with Bader charges (12 atoms, 288 k-points): 32 s on 4 vCPUs (AMD EPYC)."]}}